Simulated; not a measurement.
{"formula": "BaFeN3", "space_group": "C2/m", "property": "magnetic moments under pressure", "method": {"name": "r²SCAN, from cells of slightly less and more volume with the shape and atoms relaxed, at 0 K", "program": "dft", "known_error": "In our tests of r²SCAN on three strongly magnetic metals, the net moment's fall with pressure was within 12% of the measured one in two of them, but three times too small in YFe₂, and in 29 crystals whose d ln m/d ln V was 1 or more, another meta-GGA found no magnetic order in half, and typically differed by a factor of two in the rest."}, "notes": ["The remaining notes are on the crystal's structure and ground state.", "r²SCAN can give a metal moments that are too large, or that the real one lacks, and can choose the wrong order."], "caution": "The crystal's structure or ground state is in some doubt; see the notes after the results.", "structure": {"cell": {"a": 11.74, "b": 4.223, "c": 7.668, "beta": 98.28}, "sites": [["Ba", "4i", 0.1841, 0, 0.2777], ["Fe", "4i", 0.4688, 0, 0.3528], ["N", "4i", 0.363, 0, 0.9847], ["N", "4i", 0.3835, 0, 0.5304], ["N", "4i", 0.411, 0, 0.1296]], "relaxed_in": "r²SCAN", "starting_structure": "a calculated one from the Alexandria database"}, "values": {"log_moment_slope_with_log_volume": 0.32, "hydrostatic_bulk_modulus_GPa": 40.7}, "ground_state": {"method": "r²SCAN", "program": "dft", "energy_above_hull_meV_per_atom": 146, "magnetic_order": "antiferromagnetic"}, "notes_on_the_results": {"notes": ["With 2% less and more volume (steps of 0.02 in ln V), and the shape and atoms relaxed, in the same magnetic order, the pressure changes by +0.84 and −0.79 GPa, which is a bulk modulus of 40.7 GPa. Each 1% of volume changes a by 0.17%, b by 0.79% and c by 0.06%, and the angles too.", "The integral of the spin density's size, which is 0.59 μB per atom, changes by −0.70% when squeezed and by +0.59% when stretched, so d ln m/d ln V is 0.32.", "The remaining notes are on the crystal's structure and ground state.", "The crystal lies 146 meV per atom above another structure of this formula, one from Alexandria in space group Cmcm.", "Without a U, r²SCAN may turn an insulating nitride with moments into a metal: in our tests HSE06 opened a gap of over 0.3 eV in 12 of 40 such metals."]}, "run_times": {"this_property": ["r²SCAN relaxation in a fixed cell, 7 runs (20 atoms, 288 k-points, spin-polarised): from 1.8 min (2 steps) to 3.7 min (5 steps) on 16 vCPUs (Intel Xeon), summing to 19 min."]}}